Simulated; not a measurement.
{"step": "TaF5* → TaF4* + F*", "covered_by": "I*, 10 in the cell, or 6.5 a nm²", "face": "TaSi₂(10-12)", "about": "Part of a network of reactions for the thermal atomic layer deposition of TaSi2 on itself. The slab was cut from the crystal at rev-vdW-DF2's lattice (a = 4.800, c = 6.586 Å), and is 7.6 Å thick, with its lowest 52% of atoms held and Si outermost. In rev-vdW-DF2 it had the lowest surface energy of 24 endings of 6 low-index faces that aren't polar, each in its smallest cell, at chemical potentials midway between those of the film's equilibria with its two neighbouring solids. In rev-vdW-DF2's tests of this slab with Cl, CO and an adatom, a finer k-mesh than the energies' moved an energy of adsorption by up to 0.009 eV (0.6%), a wider cell (where the site was the same) by 0.01 eV (0.7%), and more held layers by 0.06 eV (3.8%), where the percentages are of those energies' mean size.", "method": "Plane-wave PAW DFT in our DFT code. rev-vdW-DF2 made the structures and vibrations, from starts that learned potentials proposed, and r²SCAN+rVV10, optB88-vdW and RPBE are single points on those structures. optB88-vdW is close kin to rev-vdW-DF2, so their agreement shows little. RPBE has no dispersion, so it binds large fragments too weakly, to the slab and to each other. A star marks what is adsorbed. Energies are electronic, with no zero-point energy unless they say so. PET-MAD ran with D3 dispersion. The slab is Ta27Si60, with its lowest 45 atoms held, in a cell of 1.53 nm² by 25 Å, with a dipole correction. Its k-mesh is 2×2 shifted for structures and 3×3 shifted for energies, which are extrapolated from a Gaussian smearing of 0.2 eV. Each energy had a search for lower electronic states. rev-vdW-DF2's also tested for a magnet, and the other methods have spin only where it found one. In a bond or a structure the slab's atoms are marked (s) and the layer's (l), and z is from the slab's highest atom under the layer alone. Atoms count as bonded within 1.22 times the sum of their covalent radii plus 0.1 Å, and hollows of different stacking aren't told apart. Wavenumbers are with the slab held still, so by the reduced mass the stretch of a bond to one of its atoms is too low, by up to about half where that atom is much the lighter. The layer is held still too, so the stretch of a heavy atom's bond to one of its light atoms can be several times too low. The layer's copies are spectators, and whatever the equation names is added to them. Every structure has that same count, which stay whole on the slab but are arranged anew, and its energy is taken against the layer alone, as its own search arranged it, which needn't be the lowest way. What is added can squeeze the spectators into the rest of a small cell, which can cost more than on a wide face at this coverage. Only a metal atom that is added, bare or in a complex, may bond to spectators, and not if one of its ligands is their like. Any other bond to one counts as another species, and so as another step. Whether such a layer would form, or last at a process's temperature, isn't tested here. Each reactant and product is at its lowest found, in a cell of its own with the whole layer. But TaF5* was sought by landing the free molecule, so a lower form may lie behind a barrier. A path may pass through such a form, and the values still count from the given one.", "the_layer_alone_in_rev-vdW-DF2": {"copies_by_their_bonds": {"I to 1 Si and 1 Ta": 5, "I to 1 Si": 4, "I to 1 Ta": 1}, "it_rebuilds_the_face": "It moves atoms of the slab by up to about 0.8 Å."}, "search": "The learned potential PET-MAD began 18 scans and 40 guesses with the bonds half made, tried tops in 80 further arrangements of the spectators, and refined the lowest. DFT tried 2 of its lowest paths, and a lower one may exist. Moves between sites, of the spectators too, are taken to be faster than the step.", "known_errors": ["Against 15 barriers of small molecules on Ru, Rh, Ir and NiAl, derived from measurements (three are those of functionals that match molecular beams, one of them RPBE), the mean absolute error was 0.41 eV (46% of the mean size) in rev-vdW-DF2, 0.50 (55%) in r²SCAN+rVV10, 0.35 (39%) in optB88-vdW and 0.16 (18%) in RPBE. On average rev-vdW-DF2 put the 7 from the gas 0.56 eV (77%) too low, the 5 splittings on the surface 0.29 eV (31%) too low and the 3 recombinations 0.28 eV (22%) too high. In rev-vdW-DF2, 29 differences between them of over 0.2 eV (0.87 on average) were 58% off, and 86% had the right sign. So rev-vdW-DF2 missed our pass mark (0.2 eV and 25%, with differences under 50% off and 85% right in sign). RPBE met it. Trends between faces are barely tested. No measured case had a halogen, a precursor or a large ligand, or was on Mo or a silicide.", "In all 26 whole reactions that were checked against tabulated enthalpies (of metal halides, carbonyls and RuO₄), all four methods put the way from the gaseous precursor to the film too far uphill, by a mean 1.6 to 1.9 eV a molecule (47% to 57% of the mean size). Their spread doesn't show this error, and how it's shared among the steps is unknown.", "That check is of clean faces. Among spectators only two values were checked, water's binding among O on Ru and CO's barrier to burning among O on Rh (with 0.44 of a layer, against the measured 0.5), and the mean absolute error was 0.18 eV (20% of the mean size) in rev-vdW-DF2, 0.33 (37%) in r²SCAN+rVV10, 0.18 (21%) in optB88-vdW and 0.27 (30%) in RPBE. These are too few for a pass.", "A lower arrangement may exist. A fragment that is no step's reactant has seldom had such a start.", "Of 161 random states and tops on covered faces, a search twice as long from another seed found one lower by over 0.1 eV for 29 (18%), by 1.12 eV at most, and only a higher one for 25. It found one for 1 of the 2 that had none.", "In 14 random cases with no spin in the narrower cells, VASP's r²SCAN+rVV10 gave the saddles' heights over their two ends within 0.008 eV of this program's on average (1.0% of their mean size), and 0.04 eV at worst."], "outcome": "The top is a saddle that was converged on DFT's forces, with a negative curvature along its mode. DFT relaxations from its two sides gave the structures before and after it. Those could stop at 0.05 eV/Å, so either may be a shelf and no true minimum.", "top_above_the_reactants_eV": {"covered": {"rev-vdW-DF2": 1.51, "r²SCAN+rVV10": 1.64, "optB88-vdW": 1.46, "RPBE": 1.96, "range": "0.50 eV, 30% of their mean size (0.18 eV without RPBE)"}, "clean": {"rev-vdW-DF2": 0.41, "r²SCAN+rVV10": 0.42, "optB88-vdW": 0.45, "RPBE": 0.64}}, "top_above_the_free_molecule_eV": {"covered": {"rev-vdW-DF2": 1.0, "r²SCAN+rVV10": 0.98, "optB88-vdW": 0.86, "RPBE": 2.1, "range": "1.24 eV, 100% of their mean size (0.14 eV without RPBE)", "signs": "agree"}, "clean": {"rev-vdW-DF2": -0.31, "r²SCAN+rVV10": -0.5, "optB88-vdW": -0.41, "RPBE": 0.7}}, "rise_of_the_top_from_the_clean_face_eV": {"rev-vdW-DF2": 1.32, "r²SCAN+rVV10": 1.48, "optB88-vdW": 1.27, "RPBE": 1.4, "range": "0.21 eV, 15% of their mean size (0.21 eV without RPBE)", "signs": "agree"}, "rates": {"about": "By transition-state theory, at kT/h over the highest in free energy of the top and the two sides, with no tunnelling, diffusion or count of equivalent paths. Where two fragments meet, a constant is per site, and is to be multiplied by both coverages. The adsorbate's atoms vibrate harmonically on a rigid slab, with imaginary modes and those under 50 cm⁻¹ raised to that, which understates the entropy of what is loosely bound. They leave out the layer's own vibrations and the entropy of its arrangements. The products apart have no energy here, so no rise to them is counted.", "°C": [200, 300, 400], "forward": {"rev-vdW-DF2_zero_point_change_to_the_top_eV": -0.02, "rev-vdW-DF2_prefactor_over_the_top_at_300_°C_per_s": "7.4e+11", "log10_rate_constant_per_s": {"rev-vdW-DF2": [-4.0, -1.2, 0.7], "r²SCAN+rVV10": [-5.4, -2.4, -0.3], "optB88-vdW": [-3.6, -0.9, 1.0], "RPBE": [-8.8, -5.2, -2.7], "range": [5.2, 4.3, 3.7], "range_without_RPBE": [1.8, 1.5, 1.3]}}, "from_the_gas": {"about": "Of an ideal gas that is trapped at every collision, and then either leaves or takes this step, on 15 sites a nm². It assumes a free way to where the path begins, which may be a ready hole in the layer, so the real chance may be orders of magnitude lower.", "collisions_per_site_and_s_at_10_Pa": [4900.0, 4400.0, 4100.0], "log10_chance_per_collision_if_the_way_in_is_free": {"rev-vdW-DF2": [-15.5, -13.4, -11.9], "r²SCAN+rVV10": [-15.2, -13.2, -11.7], "optB88-vdW": [-13.9, -12.1, -10.9], "RPBE": [-27.1, -23.0, -20.1], "range": [13.2, 10.9, 9.2], "range_without_RPBE": [1.6, 1.3, 1.0]}}}, "in_rev-vdW-DF2": {"apart": {"TaF5*": "it lies clear of the slab; Ta to a spectator's I"}, "along_the_path": {"before": {"eV_against_the_top_on_the_structures_mesh": -0.66, "parting_Ta1–F4_Å": 2.09, "bonded": "F to 1 Ta; Ta to a spectator's I (×2)"}, "top": {"eV_against_the_top_on_the_structures_mesh": 0.0, "parting_Ta1–F4_Å": 4.2, "bonded": "F to 1 Si and 1 Ta; Ta to a spectator's I (×2)"}, "after": {"eV_against_the_top_on_the_structures_mesh": -0.15, "parting_Ta1–F4_Å": 4.71, "bonded": "F to 1 Si and 1 Ta; Ta to a spectator's I (×2)"}}, "at_the_top": {"bonds_to_the_slab_Å": {"F4–Ta(s)": [2.1], "F4–Si(s)": [2.15]}, "own_bonds_Å": {"Ta1–F2": 1.87, "Ta1–F3": 1.87, "Ta1–F5": 1.89, "Ta1–F6": 1.87}, "bader_charge_e": -0.48, "bader_charges_e": {"Ta1": 2.85, "F2": -0.62, "F3": -0.62, "F4": -0.77, "F5": -0.69, "F6": -0.63}, "work_function_eV": {"the_layer_alone": 4.92, "with_it": 5.15}, "wavenumbers_cm-1": "113i 35 67 73 76 116 122 165 189 193 202 205 247 401 617 625 648 659", "to_the_nearest_spectators_Å": ["Ta1–I(l) 2.91", "Ta1–I(l) 2.92", "F4–I(l) 3.18"], "structure_Å": "Ta1 0.00 0.00 3.82; F2 -1.28 -0.99 4.76; F3 1.28 -1.18 4.51; F4 0.10 3.16 1.07; F5 -0.09 -0.67 2.06; F6 0.13 1.42 5.03; Ta(s) -0.19 2.42 -0.88; Si(s) 0.63 4.81 -0.21; I(l) -2.31 1.45 2.80; I(l) 2.26 1.38 2.61; I(l) -2.56 4.87 1.39"}}, "notes": ["TaF5* is bound differently on the clean face (Ta to 1 Si; F to 1 Ta), so the two faces' values are of unlike states.", "The two faces' tops are bound in unlike ways, so their difference includes a change of path.", "In RPBE the reactant lies above the free molecule at this structure, so barriers and rates from that state mean little there."], "doubts": ["Some of these results are doubtful; see the notes after them."], "notes_on_the_results": {"doubts": ["TaF5*, with the layer, moves an atom of the slab by about 0.89 Å, so it doesn't simply lie on the face as that was cut.", "In rev-vdW-DF2 1 of 6 starts of TaF5* didn't stay as they were. The lowest of those bonded to a spectator, or changed or pushed off one, 0.01 eV above the given state."]}, "run_times": ["a search for a fragment's layers with the learned potential PET-MAD (103 atoms): 1,424 s on 16 vCPUs (AMD EPYC).", "anneals by molecular dynamics, and relaxations with a learned potential, and not DFT (97 atoms): 120 s on one shared H100.", "relaxations with a learned potential, and not DFT (97 atoms): 1 s on one shared H100.", "rev-vdW-DF2 relaxation of a slab in our DFT code, 5 runs (97 atoms): 106 to 141 s each on 16 vCPUs (AMD EPYC).", "rev-vdW-DF2 single point on a slab in our DFT code, with a search for lower electronic states, 4 runs (97 to 103 atoms): 39 to 514 s each on 16 vCPUs (AMD EPYC, Intel Xeon).", "a search for a fragment's poses with the learned potential PET-MAD (93 atoms): 420 s on 16 vCPUs (AMD EPYC).", "a search for a step's saddles with the learned potential PET-MAD, 2 runs (93 to 103 atoms): 500 to 2,256 s each on 16 vCPUs (AMD EPYC).", "a search for a fragment's poses among spectators with the learned potential PET-MAD (103 atoms): 1,350 s on 16 vCPUs (Intel Xeon).", "rev-vdW-DF2 search for a saddle and its ends in our DFT code, with the learned potential PET-MAD choosing the steps (103 atoms): 4,689 s on 16 vCPUs (Intel Xeon).", "r²SCAN+rVV10 single point on a slab in our DFT code, with a search for lower electronic states, 2 runs (97 to 103 atoms): 239 to 289 s each on 16 vCPUs (AMD EPYC).", "optB88-vdW single point on a slab in our DFT code, with a search for lower electronic states, 2 runs (97 to 103 atoms): 102 to 105 s each on 16 vCPUs (AMD EPYC, Intel Xeon).", "RPBE single point on a slab in our DFT code, with a search for lower electronic states, 2 runs (97 to 103 atoms): 95 to 97 s each on 16 vCPUs (AMD EPYC, Intel Xeon).", "rev-vdW-DF2 force constants of an adsorbate by finite differences in our DFT code (103 atoms): 1,186 s on 16 vCPUs (Intel Xeon)."]}